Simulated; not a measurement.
{"formula": "LaRh2As2", "space_group": "I4/mmm", "property": "orbital make-up of the electronic states", "method": {"name": "r²SCAN, with Löwdin's projections of the states", "program": "our DFT code", "known_error": "In our tests on 61 crystals, our DFT code and VASP agreed within 0.05 eV on a centre and 1 point on a share nine times in ten, but another choice of orbitals often changes a share by 10 to 60% of itself, and typically moves a centre by 0.1 eV, or by 0.3 for an early metal's d and 0.7 for a metal's p."}, "notes": ["Our DFT code projects the states on free atoms' orbitals, made orthogonal by Löwdin's method, and our own script averages over energy, so counts and shares are approximate.", "A shell's centre is the mean energy of the middle 80% of its filled states, over all its element's atoms, and its marks are the means around their 10% and 90% points. Its count includes its share of the bonds, so a formally empty shell has one too.", "Energies are from the Fermi level, and states are counted down to −12 eV, or −17 for La 5d, As 4s and As 4p. A shell may have gaps between its marks, so its centre is a mean and needn't be a level. Weight in a distant band can pull a mark far out, and the centre too.", "Densities of states are of both spins, and are converged to about 5%, except beside narrow peaks and in dips. Those at the Fermi level are averaged over about 0.1 eV, so beside a steep edge they take in its tail.", "The rest of the states lies in shells that aren't named, such as most elements' outer s, or in no orbital, as between the atoms. Most metals' empty p shells aren't projected on, so their neighbours' counts and shares take in part of that weight.", "The d shell of La is wide enough to take in part of the neighbours' states, so its weight in the filled states and at the Fermi level can be too high.", "The f shell of La is empty in the free atom, so its count is mixed in from other states, and its weight in the filled states and at the Fermi level depends much on the projection."], "caution": "The crystal's structure or ground state is in some doubt; see the notes after the results.", "structure": {"cell": {"a": 4.05, "c": 11.646}, "sites": [["La", "2a", 0, 0, 0], ["Rh", "4d", 0, 0.5, 0.25], ["As", "4e", 0, 0, 0.3702]], "relaxed_in": "r²SCAN", "starting_structure": "a calculated one from the Alexandria database"}, "values": {"filled_shells": {"La 5d": {"electrons_per_atom": 2.2, "centre_eV": -2.8, "lower_mark_eV": null, "upper_mark_eV": -0.2}, "La 4f": {"electrons_per_atom": 0.2, "centre_eV": -1.89, "lower_mark_eV": -5.2, "upper_mark_eV": -0.1}, "Rh 4d": {"electrons_per_atom": 8.2, "centre_eV": -3.22, "lower_mark_eV": -5.4, "upper_mark_eV": -1.3}, "As 4s": {"electrons_per_atom": 1.5, "centre_eV": -12.0, "lower_mark_eV": -12.7, "upper_mark_eV": -6.7}, "As 4p": {"electrons_per_atom": 3.4, "centre_eV": -4.4, "lower_mark_eV": -6.1, "upper_mark_eV": -1.2}}, "states_at_the_fermi_level_per_eV_per_atom": 0.9, "mean_states_per_eV_per_atom_in_ranges_from_the_fermi_level": {"−1.5 to 0 eV": 0.51, "−0.3 to 0 eV": 0.65, "0 to 0.3 eV": 0.82, "0 to 1.5 eV": 0.65}, "shares_at_the_fermi_level_percent": {"Rh 4d": 47, "La 5d": 22, "As 4p": 21, "La 4f": 4, "As 4s": 2, "the rest": 5}, "states_at_the_fermi_level_per_eV_per_atom_of_its_element": {"La 5d": 1.0, "La 4f": 0.17, "Rh 4d": 1.05, "As 4s": 0.047, "As 4p": 0.47}}, "ground_state": {"method": "r²SCAN", "program": "our DFT code", "energy_above_hull_meV_per_atom": 77, "magnetic_order": "none"}, "notes_on_the_results": {"notes": ["Part of La 5d lies far down, among the s bands, which pull its lower mark down to −8.9 eV, so that isn't given as a value.", "Within 1.5 eV of the Fermi level the density of states, per eV and atom and averaged over about 0.1 eV, is highest (1.11) at +0.40 eV. It stays above half of that from −0.23 to +0.78 eV. Within 1.5 eV of the Fermi level it is lowest (0.36) at −1.15 eV.", "The remaining notes are on the crystal's structure and ground state.", "The crystal lies 77 meV per atom above another structure of this formula, one from the Materials Project in space group P4/nmm."]}, "run_times": {"this_property": ["Our DFT code, r²SCAN single point with density of states (5 atoms, 9×9×9 k-mesh, 17×17×17 k-mesh for the density of states): 81 s on 4 vCPUs (Intel Xeon)."]}}